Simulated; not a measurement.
{"formula": "GdFeO3", "space_group": "Pnma", "property": "relaxed structure and ground state", "method": {"name": "r²SCAN+U (U = 2.5 eV on Fe)", "program": "dft", "in_general": "The crystal is relaxed with density functional theory in a plane-wave PAW code, using r²SCAN+U, with spin. That is r²SCAN, a meta-GGA functional, with Dudarev's U of 1.4 eV on Ti, 1 eV on V, 1 eV on Cr, 1.7 eV on Mn, 2.5 eV on Fe, 2.3 eV on Co, 2.4 eV on Ni, 2.7 eV on Mo and 3 eV on W. DFT starts from a learned potential's guess (PET-MAD or PET-OMat) where that lies near the starting structure, and from the starting structure too where the guess goes far. A few collinear magnetic orders are tried wherever a moment survives, and the relaxation keeps the starting symmetry unless such an order, or an order of the orbitals, lowers it. All this is at 0 K, for perfectly ordered crystals, without zero-point energy, spin–orbit coupling or long-range dispersion forces. Each U acts on the metal's d orbitals, made orthogonal to its neighbours' orbitals. Shinagawa et al. fitted the values to oxides' enthalpies and cathodes' voltages (2026, arXiv:2611.35542), and we refitted V's and Fe's to measured enthalpies, since theirs act on other orbitals and are too strong on these. With a U the d electrons can settle in several states. So where a magnetic ion's electrons have a choice of orbitals, or a magnet has little or no gap, the DFT code searches for the lowest state within the cell. Where its orbitals have less symmetry than the crystal, the atoms are free to follow. Bonding puts some charge into orbitals that are formally empty, most often under 0.4 of an electron for each orbital and spin, but up to about 0.75 in those that point at the anions around trivalent or tetravalent Mn or Ni. So a d shell's printed occupations add up to more than its ion's count, by about 0.3 for a divalent ion in an oxide, 1 for a trivalent one, 2 for a tetravalent one, and 2 to 4.5 where it is formally empty.", "caveats": ["The reference energies of O₂, F₂, Cl₂ and each metal with a U, and most values of U, were fitted to measured formation enthalpies, which may have included this crystal's.", "Iron's U was chosen here to suit measured enthalpies, one measured voltage and the measured band gap of Fe₂O₃."]}, "structure": {"cell": {"a": 5.619, "b": 7.684, "c": 5.348}, "sites": [["Gd", "4c", 0.0638, 0.25, 0.4832], ["Fe", "4a", 0, 0, 0], ["O", "4c", 0.4653, 0.25, 0.604], ["O", "8d", 0.1988, 0.554, 0.6968]], "relaxed_in": "r²SCAN+U (U = 2.5 eV on Fe)", "starting_structure": "a measured one from the Crystallography Open Database", "before_relaxation": {"space_group": "Pnma", "cell": {"a": 5.609, "b": 7.669, "c": 5.349}, "sites": [["Gd", "4c", 0.0629, 0.25, 0.4846], ["Fe", "4a", 0, 0, 0], ["O", "4c", 0.4569, 0.25, 0.6116], ["O", "8d", 0.1979, 0.5521, 0.696]]}}, "values": {"volume_Å3_per_atom": 11.54, "density_g_per_cm3": 7.51, "formation_energy_eV_per_atom": -2.815, "band_gap_eV": 2.69, "least_direct_gap_eV": 2.69, "magnetic_order": "antiferromagnetic", "net_spin_moment_μB_per_formula_unit": 0.0, "largest_atomic_spin_moment_μB": 6.85}, "measured": ["Measured at an unlisted temperature: a = 5.609 Å, b = 7.669 Å and c = 5.349 Å (Blasco et al., Journal of Solid State Chemistry 179, 898, 2006; COD 1528359). The relaxed volume is 0.4% larger. In the measured cell, the relaxed fractional coordinates put every atom within 0.07 Å of its measured place."], "notes_on_the_results": {"notes": ["Relaxed GdFeO₃: space group Pnma, 20 atoms in the primitive cell, 11.54 Å³ per atom, 7.51 g/cm³", "Neighbours: Gd has 8 O at 2.28 to 2.71 Å [1 more O at 3.19 Å]. Fe has 6 O (4 at 2.01 and 2 at 2.04 Å) [FeO₆ octahedron]. O1 has 2 Fe at 2.01 Å (146° apart) and 2 Gd at 2.28 and 2.35 Å. O2 has 2 Fe at 2.01 and 2.04 Å (147° apart) and 3 Gd (1 at 2.32, 1 at 2.53 and 1 at 2.71 Å). The shortest Gd–Fe distance is 3.12 Å, Gd–Gd 3.76 Å and Fe–Fe 3.84 Å.", "Formation energy: −2.815 eV per atom, from ferromagnetic hcp Gd (space group P6_3/mmc), Fe's fitted energy and O₂'s fitted energy.", "Magnetism: undecided, since the lowest states are too close to rank with confidence. One has a net moment of 3.5 μB per formula unit, and the results here are for another, which is antiferromagnetic, with no net moment. Fe spins are opposed in all of the Fe–Fe pairs at 3.84 Å and in all at 3.88 Å. Gd spins are opposed in all of the Gd–Gd pairs at 3.76 Å and in all at 3.91 Å. The spins form (011) layers 1.0 to 1.2 Å apart, two up and two down. The pairs of Fe spins that O bridges at over 140° are Fe–O–Fe at 3.84 Å (146°) and 3.88 Å (147°), all opposed. The moments within atomic spheres, whose radii are about 0.4 of each atom's shortest bond and so grow with it, are Gd ±6.85, Fe ±3.93 μB.", "This is the lowest state found from 37 collinear starts. On the structure relaxed from parallel spins, rougher runs with fewer k-points give the states these energies in meV per Gd or Fe atom, by the share of pairs that are opposed: this order (all of Fe–Fe at 3.85 Å, all at 3.89 Å, all of Gd–Gd at 3.77 Å and all at 3.92 Å), −110; all of Fe–Fe at 3.85 Å, all at 3.89 Å, all of Gd–Gd at 3.77 Å and none at 3.92 Å, −110; all of Fe–Fe at 3.85 Å, all at 3.89 Å, half of Gd–Gd at 3.77 Å and half at 3.92 Å, −109; Fe opposed to Gd, −12.9; parallel, 0. With each relaxed and with the full k-points, this state lies 113 meV per Gd or Fe atom below parallel spins. The list leaves out further states, from −109 up.", "Occupations of the d shells' natural orbitals, out of 1 for each spin, with U = 2.5 eV on Fe: Fe, majority 1.00 × 3, 0.99 × 2 and minority 0.28, 0.27, 0.10, 0.09 × 2.", "Band gap (r²SCAN+U): 2.69 eV, direct, at the zone-boundary point k = (0, 0.5, 0.5). Here k is in the reciprocal axes of the conventional cell."]}, "run_times": {"this_calculation": ["r²SCAN+U single point, 41 runs (20 atoms, spin-polarised): from 18 s (24 k-points, light settings) to 87 s (36 k-points) on 4 vCPUs, summing to 23 min.", "r²SCAN+U single point, 6 runs (spin-polarised): from 13 s (40 atoms, 16 k-points, light settings) to 1.8 min (20 atoms, 180 k-points) on 16 vCPUs (AMD EPYC), summing to 3.7 min.", "r²SCAN+U relaxation, 4 runs (20 atoms, spin-polarised): from 35 s (36 k-points, 6 steps) to 6.5 min (180 k-points, 14 steps) on 16 vCPUs (AMD EPYC), summing to 9.9 min.", "r²SCAN+U search for the lowest filling of the orbitals (20 atoms, 18 k-points, spin-polarised, light settings): 48 s on 4 vCPUs (AMD EPYC).", "r²SCAN+U single point with band energies, 2 runs (20 atoms, 180 k-points, spin-polarised): 67 s (bands at 5 k-points) and 81 s (bands at 102 k-points) on 16 vCPUs (AMD EPYC).", "Together these used 5.9 vCPU-hours."]}}